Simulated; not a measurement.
{"formula": "LiI", "space_group": "P6_3mc", "property": "Bader charges", "method": {"name": "r²SCAN+rVV10, with Bader's analysis of the density", "program": "our DFT code", "known_error": "In our tests on over 100 crystals, our DFT code's and VASP's mean charges of an element differed by 0.01 e in the median, and by about 0.3 e at most, in perchlorates, where our DFT code's match a calculation with all the electrons."}, "notes": ["A Bader charge is not an oxidation state: in a salt it's usually smaller, and in an alloy it also counts how the atoms share the space.", "Our own script averages the atoms' charges, and gives any maximum of the density on a bond between two like atoms of a non-metal or metalloid to those atoms.", "The values leave out spin–orbit coupling.", "The remaining notes are on the crystal's structure and ground state.", "The gap of a halide in r²SCAN+rVV10 is typically 25 to 35% too narrow, by our tests.", "With spin–orbit coupling a gap in r²SCAN+rVV10 is usually too narrow, so it needn't be nearer the real one than the gap without."], "structure": {"cell": {"a": 4.503, "c": 7.311}, "sites": [["Li", "2b", "1/3", "2/3", 0], ["I", "2b", "1/3", "2/3", 0.377]], "relaxed_in": "r²SCAN+rVV10", "starting_structure": "a calculated one from the Materials Project"}, "values": {"mean_charges_e": {"Li": 0.89, "I": -0.89}, "mean_basin_volumes_Å3": {"Li": 4.1, "I": 59.3}}, "ground_state": {"method": "r²SCAN+rVV10", "program": "our DFT code", "energy_above_hull_meV_per_atom": 0, "magnetic_order": "none"}, "run_times": {"this_property": ["Our DFT code, r²SCAN+rVV10 single point with Bader charges (4 atoms, 320 k-points): 7 s on 4 vCPUs (AMD EPYC)."]}}